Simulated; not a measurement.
{"formula": "LaCr4N4", "space_group": "I4/m", "property": "magnetic ordering temperature, exchange couplings and magnons", "method": {"name": "r²SCAN linear response, with a classical Monte Carlo", "program": "The DFT code and UppASD 6.0.2"}, "notes": ["These values belong to the calculated collinear order, which may well not be the real one, and another order would have others.", "The spins are turned slightly, with all the electrons free to relax, and the energy is mapped on E = −Σ J e·e over pairs of unit vectors, so a positive J favours parallel spins.", "The Curie–Weiss temperature is much rougher than an ordering temperature, and can have the wrong sign where couplings compete.", "A coupling's neighbours are the number of such pairs that an atom of its first site has, on average.", "The remaining notes are on the crystal's structure and ground state.", "r²SCAN can give a metal moments that are too large, or that the real one lacks, and can choose the wrong order.", "r²SCAN puts the magnetic metals Cr, Fe and Co too low in energy beside many of their compounds, so this crystal's energy above the hull may be too high."], "caution": "Some of these results are doubtful; see the notes after them.", "structure": {"cell": {"a": 8.032, "c": 3.122}, "sites": [["La", "2a", 0, 0, 0], ["Cr", "8h", 0.1637, 0.384, 0], ["N", "8h", 0.2636, 0.6094, 0]], "relaxed_in": "r²SCAN", "starting_structure": "a calculated one, made by putting other elements into a structure from the Materials Project or the Crystallography Open Database and relaxing it with the learned potential PET-OMat"}, "values": {"neel_temperature_K": 806, "mean_field_temperature_K": 1100, "curie_weiss_temperature_K": -514, "model_keeps_the_order": true, "magnon_bandwidth_meV": 304, "fastest_magnon_speed_km_per_s": 59, "mean_spins_with_what_they_induce_μB": {"Cr": 2.41}, "chief_couplings": [{"pair": "Cr–Cr", "distance_Å": 2.76, "neighbours": 4, "spins": "opposed", "J_meV": -39.8}, {"pair": "Cr–Cr", "distance_Å": 3.0, "neighbours": 2, "spins": "parallel", "J_meV": 12.2}, {"pair": "Cr–Cr", "distance_Å": 3.12, "neighbours": 2, "spins": "parallel", "J_meV": 17.1}, {"pair": "Cr–Cr", "distance_Å": 3.22, "neighbours": 1, "spins": "parallel", "J_meV": 16.6}, {"pair": "Cr–Cr", "distance_Å": 4.04, "neighbours": 2, "spins": "opposed", "J_meV": 2.4}, {"pair": "Cr–Cr", "distance_Å": 4.49, "neighbours": 2, "spins": "parallel", "J_meV": 7.0}, {"pair": "Cr–Cr", "distance_Å": 5.21, "neighbours": 4, "spins": "opposed", "J_meV": -7.1}, {"pair": "Cr–Cr", "distance_Å": 6.24, "neighbours": 2, "spins": "parallel", "J_meV": -19.5}, {"pair": "Cr–Cr", "distance_Å": 6.24, "neighbours": 2, "spins": "parallel", "J_meV": 3.7}]}, "ground_state": {"method": "r²SCAN", "program": "dft", "energy_above_hull_meV_per_atom": 76, "magnetic_order": "antiferromagnetic"}, "notes_on_the_results": {"notes": ["In this calculation it is a metal.", "All of one atom's couplings add up to: Cr +284 meV. In such a sum each counts as positive where it favours this order. The model fades them out between 12 and 24 Å, and each sum is of the faded ones, though the chief couplings are given whole. In the model, parallel spins lie 208 meV per spin above this order, with the structure held.", "In the model this order is stable against every small turn, so no spiral, canting or other order lies lower.", "The magnons are from linear spin-wave theory without anisotropy. The higher magnons would be broadened by the electrons' spin flips.", "The response is on a k-mesh of 1,029 points, with a smearing of 0.1 eV.", "A metal's distant couplings converge slowly. In our test on 142 metals of up to 16 atoms, by the force theorem, a k-mesh 1.5 times as fine, with the couplings faded out by 36 Å, changed the mean-field temperature by a median 1%. It changed those stiffnesses and magnon speeds that we would give as values by a median 3%, and one in ten by over 14%, and it reversed the order's stability against small turns in 9 of the metals."]}, "run_times": {"this_property": ["r²SCAN single point (9 atoms, 160 k-points, spin-polarised, light settings): 13 s on 4 vCPUs (Intel Xeon).", "r²SCAN single point with exchange couplings (9 atoms, 1,029 k-points, spin-polarised): 22 min on 8 vCPUs (Intel Xeon).", "UppASD, classical Heisenberg Monte Carlo temperature scan with the model's ground state and spin waves (4 spins and 4,618 couplings per cell, supercells of some thousands of spins): 8.0 min on 4 vCPUs (Intel Xeon).", "Together these used 3.4 vCPU-hours."]}}